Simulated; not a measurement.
{"formula": "InGaAl2O6", "space_group": "C2/c", "property": "point defect", "of": {"defect": "Al vacancy"}, "method": {"name": "r²SCAN supercell at one k-point, searched from several starting structures in PBEsol, corrected for its size, and set against HSE06's band edges", "program": "VASP 6.6.1, with our DFT code for the band edges and the permittivity, and pydefect 0.10.1 for the correction"}, "notes": ["Charges from +3 to −3 were calculated, in a supercell of 80 atoms whose images lie 10.0 Å apart. There, at one mean-value k-point, away from Γ, VASP relaxed 54 defect structures with PBEsol, and then, with r²SCAN, the best at each charge that the defect held. A relaxation stops, often at its first step in the second functional, once it is predicted to gain under 4 meV more in the first or 8 meV in the second, and that gain is counted. One that runs out of steps may have up to 50 meV left. The size correction (after Kumagai and Oba) uses a static permittivity of 7.3 to 15.8 by axis.", "Only the nearest neighbours are listed, so longer bonds may be left out.", "The remaining notes are on the crystal's structure and ground state.", "The gap of an oxide of Zn, Cd, In or tetravalent Sn in r²SCAN is often half the real one."], "caution": "Some of these results are doubtful; see the notes after them.", "values": {"stable_charges": null, "transition_levels": null, "formation_energy_with_fermi_level_at_valence_band_top_eV": null, "formation_energy_with_fermi_level_in_mid_gap_eV": null}, "structure": {"cell": {"a": 8.796, "b": 10.137, "c": 5.746, "beta": 115.26}, "sites": [["In", "4e", 0, 0.1039, 0.25], ["Ga", "4e", 0, 0.8022, 0.25], ["Al", "8f", 0.1332, 0.4234, 0.1808], ["O", "8f", 0.109, 0.252, 0.0839], ["O", "8f", 0.1161, 0.4431, 0.4733], ["O", "8f", 0.1305, 0.073, 0.6706]], "relaxed_in": "r²SCAN", "starting_structure": "a calculated one from the Alexandria database"}, "ground_state": {"method": "r²SCAN", "program": "our DFT code", "energy_above_hull_meV_per_atom": 104, "magnetic_order": "none"}, "notes_on_the_results": {"notes": ["The band edges are HSE06's, by our DFT code, 3.5 eV apart. Aligned by the mean electrostatic potential, HSE06's valence-band top lies 0.79 eV below r²SCAN's, and its conduction-band bottom 0.27 eV above r²SCAN's, whose gap is 2.48 eV with the supercell's settings. Unless it is said below, a deep level stays put while those edges move, so its depth changes by that edge's shift.", "The defect's levels aren't settled, since at a charge of +1, −1 and −3 the whole cell rearranged. Started from the same rearrangement, the perfect supercell falls by 0.35 eV in PBEsol, so at the search's rough settings the crystal itself isn't stable.", "The study goes on without counting those runs of the defect, so none of the numbers below is settled. That leaves no calculated state at a charge of −3, though one there may be stable. It may lie far lower, so any formation energy below may be far too high, and any charge beyond those that were calculated is a guess. As the Fermi level rises through the gap, the defect's charge goes from +2 to +1, then −1, then −2. (+2/+1) lies 0.73 eV above the valence-band top and 2.81 eV below the conduction-band bottom. (+1/−1) lies 1.83 eV above the valence-band top and 1.71 eV below the conduction-band bottom. It takes more than one electron at once (negative U), and there the charge 0 lies 0.34 eV higher. (−1/−2) lies 2.47 eV above the valence-band top and 1.07 eV below the conduction-band bottom.", "At a charge of −2, with one unpaired electron and 88% of the atoms' spin on two O, one O atom nearby moves 2.1 Å, and then has 1 Al at 1.92 Å, 1 Ga at 1.93 Å and 1 O at 2.25 Å. At a charge of −1, its 5 nearest O (at first 1.76 to 1.99 Å away) move by up to 0.3 Å outwards and 0.4 Å inwards, and two O have formed a bond of 1.49 Å. At a charge of +1, one O atom nearby moves 1.9 Å, into the empty site, and then has 2 O at 1.45 Å. At a charge of +2, with one unpaired electron and 73% of the atoms' spin on two O, one O atom nearby moves 2.0 Å, into the empty site, and then has 2 O at 1.33 to 1.41 Å.", "Formation energy, not settled: 4.83 eV with the Fermi level in mid-gap (2.33 eV at the valence-band top and 2.11 eV at the conduction-band bottom), under the conditions of growth that favour the defect most, with a chemical potential, counted from the element at 0 K, of −6.62 eV for Al, in equilibrium with O₂ gas at 1000 K and 1 bar and solid Al₂O₃ from the Materials Project. Under the conditions that favour it least, it costs 2.98 eV more. These energies put the crystal 104 meV per atom above its competing phases of other formulas, so it is taken as level with them, which narrows the chemical potentials' range or fixes them.", "At a charge of 0 the defect can capture an electron from the conduction-band bottom, which frees 2.05 eV. Its luminescence isn't settled, since its levels aren't, so these numbers are only for information. The atoms then move, by 4.0 amu^½ Å in mass-weighted distance, and give 1.67 eV to phonons, so the emission peaks at 0.39 eV. Of that relaxation, 0.37 eV is the correction for the cell's size, mostly for the ions' polarisation beyond it. The motion and its forces are only those within the cell. By the forces that set off that motion, the phonons' mean energy is 56 meV, and so the Huang–Rhys factor is 30. That makes the band 0.72 eV wide at half its height in the cold, and 0.81 eV at 300 K. The two states' parabolas cross 0.02 eV up, which is the classical barrier to capture without light. Any error in HSE06's gap passes into these energies. This capture is at the level (0/−1), 1.49 eV above the valence-band top and 2.05 eV below the conduction-band bottom. That isn't among the levels above, since the state at a charge of 0 misses being stable by 0.34 eV where it comes nearest. In that state, with one unpaired electron and 66% of the atoms' spin on one O, its 5 nearest O (at first 1.76 to 1.99 Å away) move by up to 0.3 Å outwards and 0.4 Å inwards, and two O have formed a bond of 1.47 Å.", "At a charge of +3, +1, 0, −1 and −3 at least one starting structure didn't settle, or rearranged the whole cell, and is left out. At a charge of −1 or above, the vacancy's holes can bond the anions around it in many ways. So further starting structures brought those anions together, or moved one towards the empty site. The most promising new structures, if any, were also relaxed in r²SCAN, and count where it finds them clearly lower. A still lower one isn't ruled out.", "These further numbers aren't settled. States at a charge of +1, −1 and −3 aren't counted, since the whole cell rearranged. If they are counted, then by r²SCAN's own states, at +3, +2, +1, 0, −1, −2 and −3, (+1/−1) lies 1.77 eV above the valence-band top, and (−1/−3) lies 1.04 eV below the conduction-band bottom. A rearranged cell's energy may include the 0.35 eV that the perfect supercell gains too. The formation energy in mid-gap is then 4.08 eV, under the conditions of growth that favour the defect most."], "on_the_method": {"known_error": "This sort of defect wasn't checked systematically, but donors' levels deeper than 0.1 eV were 0.4 eV from measured ones on average, and anion vacancies' 0.6 eV; formation energies were 0.5 eV off for Schottky and Frenkel pairs, nearly all in halides, and a like calculation of neutral oxygen vacancies was 0.8 eV off."}}, "run_times": {"this_property": ["Our DFT code, r²SCAN single point (20 atoms, 36 k-points): 8 s on 4 vCPUs (AMD EPYC).", "Our DFT code, HSE06 single point with band energies (20 atoms, 36 k-points, bands at 2 k-points): 77 s on 16 vCPUs (AMD EPYC).", "Our DFT code, r²SCAN single point with band energies (20 atoms, 80 k-points, bands at 4 k-points): 12 s on 4 vCPUs (AMD EPYC).", "Our DFT code, r²SCAN DFPT Γ-point phonons, permittivity and Born charges with their ground state (20 atoms, 75 k-points, further k-points of its own for the field's response): 84 s on 16 vCPUs (AMD EPYC).", "pydefect, finite-size charge corrections, 61 runs: 2 to 4 s each on 4 vCPUs, summing to 2.3 min.", "Its runs, timed or not, include those on the perfect crystal, and any on an element, but not those behind its hull of competing phases."]}}